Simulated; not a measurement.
{"formula": "Y2Ti2O7", "space_group": "Fd-3m", "property": "Seebeck coefficient against doping and temperature", "of": {"carriers": "holes"}, "method": {"name": "Boltzmann equation at a constant relaxation time, on r²SCAN's bands with spin–orbit coupling", "program": "The DFT code and BoltzTraP2 26.3.1", "known_error": "In our only tests with gaps over 1 eV in r²SCAN, on three oxides and TiCoSb, whose gaps reach 2.2 eV, it fell short of all 14 measured coefficients, typically by a third."}, "notes": ["BoltzTraP2 interpolated the bands from 68 k-points that symmetry leaves distinct, and misses further points near the edges by about 3 meV.", "Each mass is that of one parabolic band with as many holes and the same conductivity or Seebeck coefficient.", "While one sign of carrier conducts, the coefficient depends on how the relaxation time changes with energy, and not on its length. The second set of values has scattering in proportion to the density of states, which in doped crystals missed measurements by more, nearly always falling short, and sometimes had the wrong sign.", "Doping only moves the Fermi level in the static crystal's bands, which is crude at 10²¹ per cm³. Phonon drag and polarons are left out, and whether the crystal can be so doped or so heated isn't calculated.", "The remaining notes are on the crystal's structure and ground state.", "A real form can lie above another if it is made at high pressure or temperature. DFT can also misrank two forms, as r²SCAN puts rutile above anatase, and hcp Co above bcc.", "In a wide-gap oxide of Ti, V, Nb, Ta, Mo or W, the gap in r²SCAN is typically 0 to 15% below the measured edge of absorption, by our tests."], "caution": "Some of these results are doubtful; see the notes after them.", "values": {"net_doping_per_cm3": [1e+18, 1e+19, 1e+20, 1e+21], "seebeck_coefficient_microvolt_per_K": {"300 K": [706, 508, 312, 135], "600 K": [780, 582, 384, 188], "900 K": [808, 610, 412, 212]}, "seebeck_coefficient_with_scattering_by_density_of_states_microvolt_per_K": {"300 K": [646, 448, 254, 86], "600 K": [736, 537, 340, 152], "900 K": [793, 595, 397, 206]}, "conductivity_over_relaxation_time_1e18_per_ohm_m_s": {"300 K": [0.022, 0.22, 2.2, 20], "600 K": [0.017, 0.17, 1.7, 16], "900 K": [0.013, 0.13, 1.3, 12]}, "fermi_level_below_the_valence_band_top_eV": {"300 K": [-0.15, -0.09, -0.03, 0.06], "600 K": [-0.36, -0.24, -0.12, 0.02], "900 K": [-0.59, -0.41, -0.23, -0.04]}, "conductivity_mass_in_electron_masses": {"300 K": [1.3, 1.3, 1.3, 1.4], "600 K": [1.6, 1.6, 1.6, 1.8], "900 K": [2.1, 2.1, 2.1, 2.3]}, "seebeck_mass_in_electron_masses": {"300 K": [5.2, 5.2, 5.2, 5.3], "600 K": [4.6, 4.6, 4.6, 4.3], "900 K": [3.8, 3.8, 3.8, 3.6]}, "highest_power_factor_over_relaxation_time_1e10_W_per_m_K2_s": {"300 K": 37, "600 K": 56, "900 K": 55}, "doping_at_that_power_factor_per_cm3": {"300 K": 8e+20, "600 K": 1e+21, "900 K": 1e+21}, "seebeck_coefficient_at_that_power_factor_microvolt_per_K": {"300 K": 148, "600 K": 188, "900 K": 212}, "gap_of_these_bands_eV": 3.28}, "structure": {"origin_choice": 2, "cell": {"a": 10.095}, "sites": [["Y", "16c", 0, 0, 0], ["Ti", "16d", 0.5, 0.5, 0.5], ["O", "8a", 0.125, 0.125, 0.125], ["O", "48f", 0.4204, 0.125, 0.125]], "relaxed_in": "r²SCAN", "starting_structure": "a measured one from the Crystallography Open Database"}, "ground_state": {"method": "r²SCAN", "program": "dft", "energy_above_hull_meV_per_atom": 9, "magnetic_order": "none"}, "notes_on_the_results": {"notes": ["The bands have a gap of 3.28 eV, against a gap of 3.28 eV without spin–orbit coupling.", "Within 0.3 eV of their top, the valence bands have maxima at X (3 valleys, shared by 2 bands), at Γ (one valley, shared by 2 bands) and at Γ (one valley, 0.05 eV lower). Valleys with a barrier of under 15 meV between them count as one.", "The highest power factor is sought among the dopings of 10¹⁷ to 10²¹ per cm³ that give the coefficient the carriers' own sign, and leave the Fermi level within 0.5 eV of the gap. At 600 and 900 K it is still rising at one of those limits.", "The remaining notes are on the crystal's structure and ground state.", "The crystal lies 9 meV per atom above another structure of this formula, one built by analogy with a form of Nd₂Ti₂O₇, in space group P2_1."]}, "run_times": {"this_property": ["r²SCAN+SOC single point with band energies, 3 runs (22 atoms, 4×4×4 k-mesh): from 32 s (bands at 16 k-points) to 1.8 min (bands at 68 k-points) on 16 vCPUs (AMD EPYC), summing to 3.0 min.", "BoltzTraP2, band interpolation and Boltzmann transport (22 atoms, 23 bands, 68 irreducible k-points): 10 s on 4 vCPUs (AMD EPYC).", "BoltzTraP2, band interpolation and search for valleys (22 atoms, 23 bands, 68 irreducible k-points): 3 s on 4 vCPUs (AMD EPYC).", "Together these used 49 vCPU-minutes."]}}